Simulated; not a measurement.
{"formula": "WMo9", "space_group": "P4/mmm", "property": "relaxed structure and formation energy", "method": {"name": "r²SCAN", "program": "dft", "known_error": "On alloys and other crystals with few anions or none in our tests, it missed measured formation enthalpies by 0.05 eV per atom and volumes by 1.5% on average. Its competing phases and elements may have used any of our builds. Put on one zero, their energies agreed within 0.13 meV per atom in nine of ten, but about one magnetic run in fifty ended in another state."}, "notes": ["A learned potential took the relaxation's first steps, and DFT finished it. No distortion of lower symmetry was looked for, except any that an order of spins or orbitals brings, so the crystal may be unstable against one.", "The values with spin–orbit coupling rest on a further run, with no atom moved. All the others leave it out.", "The hull is built from a list of measured and predicted phases of these elements, in the same method. Most of those were relaxed by a learned potential and then loosely by DFT, which in a few left the potential's cell as it was.", "In our tests the cohesive energies of 22 transition metals missed by 0.4 eV per atom on average, and a compound carries its elements' errors in proportion.", "The states at the Fermi level are averaged over about 0.1 eV.", "A label such as Mo1 counts that element's sites, in the structure's order.", "The formation energy is relative to bcc W and bcc Mo.", "Our list of phases has no other structure of this formula, so none was compared."], "structure": {"cell": {"a": 3.153, "c": 15.756}, "sites": [["W", "1a", 0, 0, 0], ["Mo", "1d", 0.5, 0.5, 0.5], ["Mo", "2g", 0, 0, 0.2004], ["Mo", "2g", 0, 0, 0.4], ["Mo", "2h", 0.5, 0.5, 0.1003], ["Mo", "2h", 0.5, 0.5, 0.3001]], "relaxed_in": "r²SCAN", "before_relaxation": {"source": "a guess, made by putting other elements into another crystal's structure, and relaxing or resizing it with learned potentials", "space_group": "P4/mmm", "cell": {"a": 3.164, "c": 15.817}, "sites": [["W", "1a", 0, 0, 0], ["Mo", "1d", 0.5, 0.5, 0.5], ["Mo", "2g", 0, 0, 0.2], ["Mo", "2g", 0, 0, 0.4001], ["Mo", "2h", 0.5, 0.5, 0.1003], ["Mo", "2h", 0.5, 0.5, 0.3004]]}}, "values": {"formation_energy_eV_per_atom": 0.0, "energy_above_hull_meV_per_atom": 1, "cohesive_energy_eV_per_atom": 5.86, "band_gap_eV": 0.0, "states_at_fermi_level_per_eV_per_atom": 0.54, "unenhanced_sommerfeld_coefficient_mJ_per_K2_per_mol_of_atoms": 1.28, "density_g_per_cm3": 11.1, "volume_Å3_per_atom": 15.66, "magnetic_order": "none", "formation_energy_with_spin_orbit_eV_per_atom": 0.002, "band_gap_with_spin_orbit_eV": 0.0, "states_at_fermi_level_with_spin_orbit_per_eV_per_atom": 0.53, "dimensions_of_bonding": 3, "is_polar": false, "nearest_neighbours_Å": {"Mo–Mo": 2.73, "W–Mo": 2.73}, "neighbours": {"W": "10 Mo (8 at 2.73 and 2 at 3.16 Å) and 4 W at 3.15 Å", "Mo1": "14 Mo (8 at 2.73 and 6 at 3.15 Å)", "Mo2": "13 Mo (8 at 2.73 and 5 at 3.15 Å) and 1 W at 3.16 Å", "Mo3": "14 Mo (8 at 2.73 and 6 at 3.15 Å)", "Mo4": "10 Mo (4 at 2.73, 5 at 3.15 and 1 at 3.16 Å) and 4 W at 2.73 Å", "Mo5": "14 Mo (8 at 2.73 and 6 at 3.15 Å)"}, "lowest_mixture_of_other_formulas": [{"formula": "Mo", "share_of_atoms": 0.8}, {"formula": "WMo", "space_group": "Pm-3m", "share_of_atoms": 0.2, "formation_energy_eV_per_atom": -0.008, "structure_is_from": "OQMD"}], "energy_above_that_mixture_meV_per_atom": 1}, "notes_on_the_results": {"notes": ["The relaxed crystal is itself among the listed phases, one built by analogy with a form of V₅WMo₄.", "No lower state came from starting with parallel spins."]}, "run_times": {"relaxation_and_ground_state": ["The learned potential PET-MAD, first guess at the structure, which DFT may not use (10 atoms): 9 s on 4 vCPUs (AMD EPYC).", "r²SCAN single point, 5 runs (10 atoms): from 9 s (50 k-points, spin-polarised) to 19 s (256 k-points, spin-polarised, light settings) on 4 vCPUs (AMD EPYC), summing to 73 s.", "r²SCAN relaxation (10 atoms, 288 k-points, 6 steps): 10 s on 16 vCPUs (AMD EPYC).", "r²SCAN single point with band energies (10 atoms, 324 k-points, bands at 162 k-points): 20 s on 16 vCPUs (AMD EPYC).", "r²SCAN single point with density of states (10 atoms, 162 k-points, 1,296-point k-mesh for the density of states): 14 s on 4 vCPUs (AMD EPYC).", "r²SCAN+SOC single point with density of states (10 atoms, 162 k-points, 1,296-point k-mesh for the density of states): 30 s on 16 vCPUs (AMD EPYC).", "Together these used 22 vCPU-minutes."]}}